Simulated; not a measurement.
{"formula": "CsPbBrF2", "space_group": "Cmcm", "property": "orbital make-up of the electronic states", "method": {"name": "r²SCAN, with Löwdin's projections of the states", "program": "our DFT code", "known_error": "In our tests on 61 crystals, our DFT code and VASP agreed within 0.05 eV on a centre and 1 point on a share nine times in ten, but another choice of orbitals often changes a share by 10 to 60% of itself, and typically moves a centre by 0.1 eV, or by 0.3 for an early metal's d and 0.7 for a metal's p."}, "notes": ["Our DFT code projects the states on free atoms' orbitals, made orthogonal by Löwdin's method, and our own script averages over energy, so counts and shares are approximate.", "A shell's centre is the mean energy of the middle 80% of its filled states, over all its element's atoms, and its marks are the means around their 10% and 90% points. Its count includes its share of the bonds, so a formally empty shell has one too.", "What a shell has below the lowest energy that is counted, as in the 2s bands of N, O and F, is left out, so its count can be short.", "Energies are from the valence-band top, and states are counted down to −12 eV, or −17 for Cs 5p and Pb 6s. A shell may have gaps between its marks, so its centre is a mean and needn't be a level. Weight in a distant band can pull a mark far out, and the centre too.", "The shares of the highest filled and the lowest empty state are means over any states that are degenerate with them. Those within 0.3 eV can differ, since a flatter band nearby can outweigh that state.", "The rest of the states lies in shells that aren't named, such as most elements' outer s, or in no orbital, as between the atoms. Most metals' empty p shells aren't projected on, so their neighbours' counts and shares take in part of that weight.", "The empty d shell of Cs isn't projected on, so the other atoms' shares take in part of that weight.", "These states are calculated without spin–orbit coupling, which would split Br 4p, Cs 5p and Pb 6p.", "The remaining notes are on the crystal's structure and ground state.", "Without spin–orbit coupling, the gap in r²SCAN of a halide of Tl or Pb is typically about 10% too narrow.", "With spin–orbit coupling a gap in r²SCAN is usually too narrow, so it needn't be nearer the real one than the gap without."], "structure": {"cell": {"a": 6.722, "b": 14.092, "c": 5.816}, "sites": [["Cs", "4c", 0, 0.1195, 0.25], ["Pb", "4c", 0, 0.411, 0.25], ["Br", "4c", 0, 0.7327, 0.25], ["F", "8e", 0.3005, 0, 0]], "relaxed_in": "r²SCAN", "starting_structure": "a calculated one from the Open Quantum Materials Database"}, "values": {"filled_shells": {"Cs 5p": {"electrons_per_atom": 6.0, "centre_eV": -6.23, "lower_mark_eV": -6.4, "upper_mark_eV": -5.3}, "Pb 6s": {"electrons_per_atom": 1.8, "centre_eV": -5.54, "lower_mark_eV": -7.4, "upper_mark_eV": -1.1}, "Pb 6p": {"electrons_per_atom": 0.8, "centre_eV": -3.06, "lower_mark_eV": -4.6, "upper_mark_eV": -0.9}, "Br 4p": {"electrons_per_atom": 5.7, "centre_eV": -0.39, "lower_mark_eV": -1.0, "upper_mark_eV": -0.1}, "F 2p": {"electrons_per_atom": 5.6, "centre_eV": -3.16, "lower_mark_eV": -5.1, "upper_mark_eV": -2.3}}, "shares_within_0.3_eV_of_the_valence_band_top_percent": {"Br 4p": 88, "Pb 6s": 5, "F 2p": 4, "the rest": 2}, "shares_within_0.3_eV_of_the_conduction_band_bottom_percent": {"Pb 6p": 74, "Br 4p": 3, "F 2p": 1, "the rest": 21}, "shares_of_the_highest_filled_state_percent": {"Br 4p": 98, "the rest": 1}, "shares_of_the_lowest_empty_state_percent": {"Pb 6p": 73, "Br 4p": 3, "the rest": 23}}, "ground_state": {"method": "r²SCAN", "program": "our DFT code", "energy_above_hull_meV_per_atom": 25, "magnetic_order": "none"}, "notes_on_the_results": {"notes": ["The highest energy at which Cs 5p holds most of the states is −5.85 eV, and the next band begins 1.40 eV above that."]}, "run_times": {"this_property": ["Our DFT code, r²SCAN single point with density of states (10 atoms, 80 k-points, 810-point k-mesh for the density of states): 20 s on 16 vCPUs (Intel Xeon)."]}}